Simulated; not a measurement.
{"formula": "CaAu2Al", "space_group": "R-3m", "property": "Bader charges", "method": {"name": "r²SCAN, with Bader's analysis of the density", "program": "our DFT code", "known_error": "In our tests on over 100 crystals, our DFT code's and VASP's mean charges of an element differed by 0.01 e in the median, and by about 0.3 e at most, in perchlorates, where our DFT code's match a calculation with all the electrons."}, "notes": ["A Bader charge is not an oxidation state: in a salt it's usually smaller, and in an alloy it also counts how the atoms share the space.", "Our own script averages the atoms' charges, and gives any maximum of the density on a bond between two like atoms of a non-metal or metalloid to those atoms.", "Electrons between the atoms, as in an electride, count as an atom's unless the density has a maximum there.", "The values leave out spin–orbit coupling."], "caution": "The crystal's structure or ground state is in some doubt; see the notes after the results.", "structure": {"cell": {"a": 4.452, "c": 15.149}, "sites": [["Ca", "3a", 0, 0, 0], ["Au", "6c", 0, 0, 0.2075], ["Al", "3b", 0, 0, 0.5]], "relaxed_in": "r²SCAN", "starting_structure": "a calculated one from the Alexandria database"}, "values": {"mean_charges_e": {"Ca": 1.47, "Au": -1.58, "Al": 1.69}, "mean_basin_volumes_Å3": {"Ca": 14.3, "Au": 31.2, "Al": 10.0}}, "ground_state": {"method": "r²SCAN", "program": "our DFT code", "energy_above_hull_meV_per_atom": 69, "magnetic_order": "none"}, "notes_on_the_results": {"notes": ["The remaining notes are on the crystal's structure and ground state.", "The crystal lies 69 meV per atom above another structure of this formula, one from our own calculations in space group Pnma."]}, "run_times": {"this_property": ["Our DFT code, r²SCAN single point with Bader charges (4 atoms, 2,560 k-points): 25 s on 4 vCPUs (Intel Xeon)."]}}